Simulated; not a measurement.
{"material": "amorphous Ti₆₅P₁₈Al₁₇", "nominal_atomic_percent": {"Al": 17.0, "P": 18.0, "Ti": 65.0}, "how_its_cells_were_made": "The learned potential PET-MAD-S 1.6 cooled 6 melts of about 100 atoms (starting temperature 2000 to 2500 K) at 22 to 27 K/ps, with its pressure corrected to DFT's, to 45% of their starting temperature, and then to 300 K in a few ps. VASP, in r²SCAN at one k-point, without spin, then relaxed each glass's atoms and volume at 0 K. So fast a quench leaves more disorder than a real glass has, and the composition may really crystallise or unmix.", "cell": "Number 5 of 6. One cell's values scatter about the glass's.", "atoms_in_the_cell": {"Al": 17, "P": 17, "Ti": 64}, "structure": {"method": "A learned potential's quench, relaxed in r²SCAN by VASP.", "cubic_cell_side_angstrom": 11.608, "positions_angstrom": {"Al": [[0.97, 1.49, 10.35], [6.61, 4.47, 7.9], [4.62, 6.43, 8.17], [9.11, 9.85, 1.72], [2.44, 11.3, 2.86], [3.69, 5.18, 0.83], [8.48, 0.97, 10.09], [2.34, 11.45, 0.27], [6.9, 6.18, 9.92], [11.36, 9.19, 9.03], [7.62, 3.64, 10.6], [1.3, 9.35, 11.08], [8.75, 7.14, 2.12], [5.88, 4.66, 3.49], [5.77, 3.69, 1.15], [4.55, 7.07, 3.63], [5.33, 5.56, 5.82]], "P": [[0.71, 11.53, 6.68], [2.19, 3.46, 2.66], [6.22, 11.35, 9.46], [10.26, 4.07, 6.24], [1.8, 4.32, 6.82], [9.29, 7.57, 6.26], [5.58, 8.89, 0.58], [8.13, 1.7, 5.26], [0.56, 6.84, 4.63], [0.88, 8.03, 1.82], [3.77, 1.62, 5.73], [10.48, 3.59, 1.23], [4.33, 9.86, 3.72], [10.85, 0.84, 3.36], [3.6, 9.62, 7.67], [7.26, 11.54, 2.26], [2.67, 3.12, 9.78]], "Ti": [[4.12, 1.83, 3.25], [0.09, 10.42, 1.88], [6.21, 1.39, 0.1], [1.77, 6.74, 11.53], [1.46, 1.66, 4.5], [8.25, 4.41, 2.06], [6.21, 2.1, 8.82], [10.57, 11.05, 11.11], [2.7, 6.41, 5.89], [7.77, 8.15, 11.39], [4.85, 4.2, 10.26], [3.31, 8.74, 1.49], [7.25, 10.6, 11.53], [10.24, 2.84, 10.54], [6.13, 6.46, 1.27], [2.14, 8.68, 3.93], [5.98, 8.95, 8.7], [10.6, 1.5, 5.89], [4.91, 8.56, 5.92], [10.57, 8.16, 0.1], [3.37, 2.3, 0.55], [11.2, 5.78, 2.11], [1.98, 1.86, 7.53], [9.25, 1.26, 1.34], [8.64, 10.08, 9.1], [10.18, 9.97, 6.68], [9.21, 5.09, 8.41], [11.57, 6.24, 7.04], [6.98, 2.2, 3.14], [7.34, 7.03, 4.45], [10.27, 8.49, 4.13], [5.95, 2.61, 5.8], [0.65, 4.35, 4.62], [7.12, 7.01, 7.21], [9.26, 7.63, 8.88], [11.48, 6.26, 9.78], [1.89, 10.9, 8.79], [0.23, 10.59, 4.54], [1.22, 8.81, 6.47], [1.17, 4.11, 0.01], [3.36, 3.9, 4.83], [10.76, 0.65, 8.57], [4.83, 0.12, 7.42], [2.3, 5.4, 9.06], [4.89, 11.19, 1.58], [4.11, 9.94, 10.37], [9.79, 5.8, 4.49], [8.91, 11.17, 4.16], [0.64, 1.77, 1.58], [9.37, 5.7, 11.41], [8.84, 2.56, 7.77], [2.18, 6.07, 2.84], [7.72, 0.2, 7.16], [9.9, 3.07, 3.69], [6.59, 9.13, 2.87], [7.51, 9.45, 6.15], [4.1, 3.56, 7.6], [6.01, 11.54, 4.66], [4.49, 7.19, 10.72], [11.58, 3.58, 8.42], [3.92, 1.05, 9.86], [7.88, 4.34, 5.4], [2.91, 10.94, 5.57], [2.37, 7.98, 8.98]]}}, "density": {"method": "The volume that VASP's r²SCAN gave after the learned potential's quench.", "known_error": "Against 31 measured amorphous metals it was 3% high on average, and its root-mean-square error in a change was 9%.", "g_per_cm3": 4.3}, "resistivity": {"method": "Calculated by the Kubo–Greenwood formula, in r²SCAN without spin, by our plane-wave PAW DFT code, at 500 eV on a shifted 3×3×3 mesh. The formula's delta function is broadened to a half-width of 0.1 eV at 1/e of its height. The conductivity is averaged over the axes. The structure is VASP's relaxed one, with no thermal motion, so the temperature enters only by the Fermi function. Spin–orbit coupling, localisation beyond the cell, and a real sample's impurities, voids and surfaces are left out.", "known_error": "It narrowly missed our bar on 93 measured amorphous metals with under 40% of Mn, Fe and Co. It was about 10% low on average, and the root-mean-square error of the logarithm was 26% (32% among films), against 53% for one constant. By a split made afterwards, the 71 that are based on transition metals give 21% against 28%, with 83% of clearly different pairs in the right order, where our bar is 85%. All ten that measure over 300 µΩ cm came out at 0.4 to 0.7 of that. Only one of the 93 held nitrogen, and none was a boride or phosphide of an early transition metal.", "at_300_k_microohm_cm": 191.0, "at_other_broadenings_microohm_cm": {"0.05 eV": 199.0, "0.2 eV": 195.0, "0.4 eV": 191.0}, "notes_on_the_results": {"cautions": ["Among the checked alloys that were calculated at 100 to 200 µΩ cm, one constant did as well as this method (22%), so a small difference from another such alloy may not be real."]}}, "density_of_states": {"method": "Our sums over the same levels, in r²SCAN without spin, by our plane-wave PAW DFT code, each broadened by exp(−x²/s²) with s = 0.15 eV, and counting both spins.", "known_error": "It wasn't checked against measurements. A measured Sommerfeld coefficient is larger than the bare one, by the electrons' coupling to vibrations and spins.", "at_the_fermi_level_per_ev_and_atom": 0.87}, "run_times": ["r²SCAN ground state and Kubo–Greenwood sums in our DFT code (98 atoms): 193 s on 16 vCPUs (AMD EPYC)."]}